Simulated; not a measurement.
{"formula": "(H3O)Cr(H5O2)F5·2H2O", "space_group": "Pc", "property": "effective masses", "method": {"name": "r²SCAN+U+rVV10 without spin–orbit coupling or phonons, as the bare bands' conductivity masses, averaged over each edge's carriers at 300 K", "program": "The DFT code and BoltzTraP2 26.3.1"}, "notes": ["A carrier's mass is the harmonic mean over directions.", "The distance to the next band is the least at one k-point, among the states within 0.1 eV of the edge.", "The moments are held in their order, which a real crystal may have lost at 300 K. Another order, even of nearly the same energy, can halve or double a heavy mass.", "Values are capped at 50 mₑ. A heavier mass is only rough, and the interpolation's noise can make it far too light.", "These masses can depend strongly on the U, and with the same U two codes differed by a quarter in one of our tests. Real carriers in such a crystal may hop as small polarons, which are left out.", "The remaining notes are on the crystal's structure and ground state.", "In our tests on oxides, the gap in r²SCAN with a U missed measured ones by 0.5 eV on average, and was about as often too wide as too narrow.", "r²SCAN+U+rVV10 can choose the wrong magnetic order, or give one to a crystal that really has none."], "caution": "Some of these results are doubtful; see the notes after them.", "values": {"electron_mass_mₑ": 1.6, "electron_masses_by_direction_mₑ": {"along b": 0.54, "at 3° from a": "over 50", "at 3° from the normal to the ab plane": "over 50"}, "electron_density_of_states_mass_mₑ": 7.0, "effective_density_of_conduction_states_at_300_K_per_cm3": 4.7e+20, "distance_to_the_next_conduction_band_of_its_spin_eV": 0.0, "hole_mass_mₑ": "over 50", "hole_masses_by_direction_mₑ": {"at 2° from c": "over 50", "along b": "over 50", "at 2° from the normal to the bc plane": "over 50"}, "hole_density_of_states_mass_mₑ": 24, "effective_density_of_valence_states_at_300_K_per_cm3": 3e+21, "distance_to_the_next_valence_band_of_its_spin_eV": 0.0}, "structure": {"cell": {"a": 7.837, "b": 3.825, "c": 13.492, "beta": 108.3}, "sites": [["Cr", "2a", 0.0009, 0.0137, -0.0016], ["O", "2a", 0.1484, 0.3925, 0.7822], ["O", "2a", 0.4653, 0.3208, 0.1676], ["O", "2a", 0.4989, 0.3609, 0.5044], ["O", "2a", 0.5267, 0.3127, 0.8243], ["O", "2a", 0.846, 0.3941, 0.2139], ["H", "2a", 0.1686, 0.232, 0.7295], ["H", "2a", 0.1679, 0.2534, 0.847], ["H", "2a", 0.3437, 0.2112, 0.1516], ["H", "2a", 0.3943, 0.205, 0.4803], ["H", "2a", 0.4776, 0.4517, 0.1048], ["H", "2a", 0.4934, 0.4822, 0.2371], ["H", "2a", 0.5157, 0.4311, 0.8866], ["H", "2a", 0.6069, 0.2132, 0.523], ["H", "2a", 0.6476, 0.2095, 0.8432], ["H", "2a", 0.8302, 0.2512, 0.1502], ["H", "2a", 0.8314, 0.2331, 0.2684], ["H", "2a", 0.9967, 0.4964, 0.7478], ["F", "2a", 0.0023, 0.4855, 0.4994], ["F", "2a", 0.1676, 0.02, 0.1365], ["F", "2a", 0.2018, 0.0228, 0.9474], ["F", "2a", 0.8017, 0.0168, 0.0508], ["F", "2a", 0.8387, 0.0181, 0.8608]], "relaxed_in": "r²SCAN+U+rVV10 (U = 1 eV on Cr)", "starting_structure": "a guess, made by putting other elements into another crystal's structure, and relaxing or resizing it with learned potentials"}, "ground_state": {"method": "r²SCAN+U+rVV10", "program": "dft", "energy_above_hull_meV_per_atom": 3, "magnetic_order": "antiferromagnetic"}, "notes_on_the_results": {"notes": ["Electrons: 0.54 mₑ along b, 320 at 3° from a and 720 at 3° from the normal to the ab plane, with a harmonic mean of 1.61. Their density-of-states mass, with all bands and valleys, is 7.02 mₑ. At the edge's own wavevector, the next band of its spin lies 0.01 eV higher. Among the states within 0.1 eV of the edge, that vertical distance falls to zero.", "Holes: 99 mₑ at 2° from c, 440 along b and 1000 at 2° from the normal to the bc plane, with a harmonic mean of 220. Their density-of-states mass, with all bands and valleys, is 24.4 mₑ. At the edge's own wavevector, the next band of its spin lies 0.03 eV lower. Among the states within 0.1 eV of the edge, that vertical distance falls to zero.", "The magnetic cell is twice as large as the crystal's primitive cell. That folds the bands, so the next band can be the same one, brought from another wavevector.", "A check of the slopes at some points suggests that the interpolation makes the holes about 10% too heavy."], "on_the_method": {"known_error": "We have no test on magnets or on bands as narrow as its holes', whose masses depend strongly on the functional and the U, and whose real carriers often hop as small polarons."}}, "run_times": {"this_property": ["r²SCAN+U+rVV10 single point with band energies, 7 runs (92 atoms, 60 k-points, spin-polarised): from 1.9 min (bands at 26 k-points) to 8.8 min (bands at 160 k-points) on 16 vCPUs (Intel Xeon), summing to 45 min.", "BoltzTraP2, band interpolation and Boltzmann transport (92 atoms, 16 bands, 365 irreducible k-points): 5 s on 4 vCPUs (Intel Xeon).", "Together these used 12 vCPU-hours."]}}